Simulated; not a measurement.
{"formula": "SrNi3Si2", "space_group": "P6_3/mmc", "property": "Bader charges", "method": {"name": "r²SCAN, with Bader's analysis of the density", "program": "our DFT code", "known_error": "In our tests on over 100 crystals, our DFT code's and VASP's mean charges of an element differed by 0.01 e in the median, and by about 0.3 e at most, in perchlorates, where our DFT code's match a calculation with all the electrons."}, "notes": ["Sites are numbered by element in the order of the structure's list, and are given only where an element's atoms differ by 0.05 e or more.", "A Bader charge is not an oxidation state: in a salt it's usually smaller, and in an alloy it also counts how the atoms share the space.", "Our own script averages the atoms' charges, and gives any maximum of the density on a bond between two like atoms of a non-metal or metalloid to those atoms.", "Electrons between the atoms, as in an electride, count as an atom's unless the density has a maximum there."], "values": {"mean_charges_e": {"Sr": 1.36, "Ni": -0.49, "Si": 0.06}, "charges_of_unlike_sites_e": {"Ni1": -0.02, "Ni2": -0.73}, "mean_basin_volumes_Å3": {"Sr": 19.0, "Ni": 14.2, "Si": 16.5}}, "structure": {"cell": {"a": 3.929, "c": 14.15}, "sites": [["Sr", "2b", 0, 0, 0.25], ["Ni", "2a", 0, 0, 0], ["Ni", "4f", "1/3", "2/3", 0.0776], ["Si", "4f", "1/3", "2/3", 0.5855]], "relaxed_in": "r²SCAN", "starting_structure": "a calculated one from the Open Quantum Materials Database"}, "ground_state": {"method": "r²SCAN", "program": "our DFT code", "energy_above_hull_meV_per_atom": 27, "magnetic_order": "none"}, "run_times": {"this_property": ["Our DFT code, r²SCAN single point with Bader charges (12 atoms, 676 k-points): 37 s on 4 vCPUs (AMD EPYC)."]}}